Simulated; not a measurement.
{"formula": "Sr2PN3", "space_group": "Cmce", "property": "lattice thermal conductivity", "of": {"temperature_K": 600}, "method": {"name": "the phonons' Boltzmann equation with three-phonon, four-phonon and isotope scattering, and wave-like tunnelling between branches, on forces from r²SCAN", "program": "The DFT code, phono3py 4.13 and FourPhonon 1.3, with our own scripts for the force constants", "known_error": "In our test of r²SCAN near 300 K on 44 crystals that are bonded in three dimensions, it lay typically 13% above single crystals' measured values and 50% above polycrystals', and one in ten was off by a factor of 2."}, "notes": ["The crystal is taken as perfectly ordered, and any mixing of its elements on one kind of site, as in a solid solution, would usually lower the conductivity, and greatly if their masses differ widely.", "The conductivity is a mean over directions, for the perfect lattice as it is at 0 K, whether or not that survives to this temperature.", "The force constants were fitted to the forces in 58 randomly displaced supercells, with Born charges found by perturbation theory with r²SCAN.", "The strongest bonds set the cubic forces' share, which says little of a loosely held atom.", "The carriers' medians are weighted by the heat that each mode carries, and that of the free path needn't be the product of the other two. These medians follow whichever modes still carry the heat, so more scattering can raise them.", "Branches are counted from the lowest at each wavevector.", "The phonons' mesh has 270 wavevectors, and a listed mode's share of the heat is that of all its equivalent wavevectors together. The modes nearest Γ also stand for the longer waves that the mesh misses, so their shares, and those of the lowest frequencies, depend on the mesh.", "Tunnelling between branches is in the conductivity, and is left out of the shares of the heat and of the medians.", "An element's sites are numbered in the order in which the structure lists them.", "Wavevectors q are in the reciprocal axes of the conventional cell.", "The remaining notes are on the crystal's structure and ground state.", "The gap in r²SCAN is typically 20 to 30% too narrow, by our tests."], "values": {"conductivity_W_per_m_K": 3.4, "conductivity_by_axis_W_per_m_K": {"a": 4.5, "b": 2.6, "c": 3.0}, "isotopically_pure_conductivity_W_per_m_K": 3.4, "conductivity_in_100_nm_grains_W_per_m_K": 2.5, "conductivity_by_axis_within_one_100_nm_grain_W_per_m_K": {"a": 3.3, "b": 1.9, "c": 2.3}, "frequency_below_which_heat_is_carried_in_100_nm_grains_cm-1": {"50%": 78, "90%": 476}, "percent_of_heat_by_the_lowest_three_branches_in_100_nm_grains": 49, "lattice_thermal_diffusivity_mm2_per_s": 1.3, "isochoric_heat_capacity_MJ_per_m3_K": 2.59, "heat_carriers": {"median_free_path_nm": 26, "median_speed_km_per_s": 3.2, "median_lifetime_ps": 6.0, "percent_of_heat_capacity_that_carries_half_the_heat": 0.47}, "frequency_below_which_heat_is_carried_cm-1": {"50%": 61, "90%": 358}, "percent_of_heat_by_frequency_cm-1": {"0 to 100": 74, "100 to 200": 12, "200 to 300": 2, "300 to 400": 3, "400 to 500": 2, "500 to 600": 4, "over 600": 3}, "percent_of_heat_by_branch": {"1": 22, "2": 25, "3": 14, "4": 5, "5": 7, "6": 1, "7 to 72": 26}, "modes_that_carry_the_most_heat": [{"branch": 3, "at": "q = (1/9, 1/5, 0)", "equivalent_wavevectors": 4, "frequency_cm-1": 58, "speed_km_per_s": 6.3, "lifetime_ps": 13, "percent_of_heat": 4.3}, {"branch": 1, "at": "q = (1/9, 0, 0)", "equivalent_wavevectors": 2, "frequency_cm-1": 22, "speed_km_per_s": 3.1, "lifetime_ps": 89, "percent_of_heat": 4.2}, {"branch": 2, "at": "q = (0, 1/5, 0)", "equivalent_wavevectors": 2, "frequency_cm-1": 18, "speed_km_per_s": 3.0, "lifetime_ps": 100, "percent_of_heat": 3.7}, {"branch": 2, "at": "q = (0, 0, 1/3)", "equivalent_wavevectors": 2, "frequency_cm-1": 38, "speed_km_per_s": 3.8, "lifetime_ps": 33, "percent_of_heat": 3.4}, {"branch": 2, "at": "q = (0, 1/5, 1/3)", "equivalent_wavevectors": 4, "frequency_cm-1": 42, "speed_km_per_s": 3.7, "lifetime_ps": 22, "percent_of_heat": 3.2}, {"branch": 3, "at": "q = (1/9, 0, 0)", "equivalent_wavevectors": 2, "frequency_cm-1": 52, "speed_km_per_s": 7.1, "lifetime_ps": 13, "percent_of_heat": 3.1}, {"branch": 2, "at": "q = (1/9, 0, 0)", "equivalent_wavevectors": 2, "frequency_cm-1": 28, "speed_km_per_s": 4.0, "lifetime_ps": 40, "percent_of_heat": 3.0}, {"branch": 3, "at": "q = (0, 1/5, 0)", "equivalent_wavevectors": 2, "frequency_cm-1": 38, "speed_km_per_s": 6.0, "lifetime_ps": 19, "percent_of_heat": 2.8}], "heat_capacity_weighted_anharmonic_linewidth_percent_of_frequency": 3.0, "cubic_forces_at_classical_thermal_displacements_percent_of_harmonic": 20, "four_phonon_percent_of_heat_carrying_phonons_scattering": 9, "tunnelling_percent_of_conductivity": 11}, "structure": {"cell": {"a": 5.357, "b": 10.848, "c": 11.929}, "sites": [["Sr", "8f", 0, 0.0568, 0.1425], ["Sr", "8f", 0, 0.1395, 0.5755], ["P", "8f", 0, 0.2424, 0.3317], ["N", "8e", 0.25, 0.2801, 0.25], ["N", "8f", 0, 0.0947, 0.3591], ["N", "8f", 0, 0.165, 0.9387]], "relaxed_in": "r²SCAN", "starting_structure": "a calculated one from the Alexandria database"}, "ground_state": {"method": "r²SCAN", "program": "dft", "energy_above_hull_meV_per_atom": 0, "magnetic_order": "none"}, "notes_on_the_results": {"notes": ["The conductivity would be 10% higher without four-phonon scattering, and unchanged in the relaxation-time approximation.", "Our own correction for the longest sound waves, which phono3py's mesh samples poorly, gives 15% of the conductivity.", "The grains' walls are taken to scatter every phonon. The conductivity in grains includes 0.38 W/(m K) of tunnelling, which was calculated again with the walls' scattering added to the modes' widths. The values by axis within one grain include tunnelling.", "Tunnelling isn't calculated again for the mean values without four-phonon scattering and with one isotope of each element, but is held at 0.38 W/(m K).", "By the fitted force constants, the lowest optical mode at Γ is 71 cm⁻¹, moving the atoms mostly along b, with 91% of its kinetic energy on Sr (57% on Sr1 and 35% on Sr2); and the lowest mode of the waves that double the cell, at q = (0, 0, 1/2), is 43 cm⁻¹, moving the atoms mostly along b, with 74% of its kinetic energy on Sr (39% on Sr1 and 36% on Sr2), 15% on N and 11% on P. A mode can be low because its atoms are heavy, so these shares needn't show which atom is held most loosely.", "A separate calculation of its harmonic spectrum, by frozen waves, found no imaginary mode at its own wavevectors."]}, "run_times": {"this_property": ["Drawing of randomly displaced supercells: 2 s on 4 vCPUs (AMD EPYC).", "r²SCAN single point, 58 runs: from 6 s (96 atoms, 2 k-points) to 23 s (120 atoms, 6 k-points) on 16 vCPUs (AMD EPYC), summing to 11 min.", "r²SCAN single point, 4 runs (72 atoms, 2 k-points): 15 to 17 s each on 4 vCPUs (AMD EPYC), summing to 64 s.", "r²SCAN DFPT permittivity and Born charges with their ground state (24 atoms, 48 k-points, further k-points of its own for the field's response): 21 s on 16 vCPUs (AMD EPYC).", "phono3py and FourPhonon, phonon Boltzmann transport with three-phonon scattering and randomly sampled four-phonon processes, after a fit of force constants to given forces (24 atoms, 270 three-phonon q-points): 5.5 min on 16 vCPUs (AMD EPYC).", "Together these used 4.6 vCPU-hours."]}}